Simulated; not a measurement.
{"formula": "CaNiSi", "space_group": "P4/nmm", "property": "band gap", "method": {"name": "HSE06, without phonons or spin–orbit coupling", "program": "dft", "known_error": "In our tests HSE06 closed several narrow gaps, of up to 0.3 eV, and an optical one of 0.75 eV. A zero can also be false where the real crystal has a lower symmetry."}, "structure": {"origin_choice": 2, "cell": {"a": 4.076, "c": 6.632}, "sites": [["Ca", "2c", 0.25, 0.25, 0.3247], ["Ni", "2a", 0.75, 0.25, 0], ["Si", "2c", 0.25, 0.25, 0.8294]], "relaxed_in": "r²SCAN", "starting_structure": "a calculated one from the Alexandria database"}, "values": {"band_gap_eV": 0.0}, "ground_state": {"method": "r²SCAN", "program": "dft", "energy_above_hull_meV_per_atom": 15, "band_gap_eV": 0.0, "magnetic_order": "none"}, "notes_on_the_results": {"notes": ["The remaining notes are on the crystal's structure and ground state.", "The crystal lies 15 meV per atom above another structure of this formula, one built by analogy with a form of CaPdSi, in space group P2_1/c."]}, "run_times": {"this_property": ["HSE06 single point with band energies (6 atoms, 128 k-points, bands at 5 k-points): 15 s on 16 vCPUs (Intel Xeon)."]}}